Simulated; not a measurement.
{"property": "hyperfine couplings of a paramagnetic defect, as ESR and ENDOR would see them", "host": "rutile TiO₂", "formula": "TiO2", "defect": "Al on a site of Ti next to Ga on a site of Ti", "symbol": "Al_Ti–Ga_Ti", "charge": -1, "spin_S": "1/2", "method": "Every coupling is calculated by DFT, and not measured, in the plane-wave PAW program VASP 6.6.1 (a patched build), with the tensors as in Szász, Hornos, Marsman and Gali (Phys. Rev. B 88, 075202). Each is under its method's name: the screened hybrid HSE06; DD-PBE0, an unscreened hybrid with a share of 1/ε∞ = 0.143 of exact exchange (with ε∞ from r²SCAN in our DFT code); the meta-GGA r²SCAN; or the GGA PBEsol. With less exact exchange a trapped carrier tends to spread further. The cell has 144 sites, on r²SCAN's lattice from our DFT code, with the Γ point alone, a cutoff of 405 eV and the PAW files Al_GW, Ga_d_GW, O and Ti_sv. The starting structure and the spin came from an earlier search over sites, shapes and spins, in r²SCAN and HSE06 in our DFT code. HSE06 relaxed it at that spin, aiming at forces under 0.05 eV/Å. Each method was then made self-consistent at that one structure and spin, from HSE06's orbitals. The contact term includes VASP's perturbative term for the core's polarisation at O and Ti, which VASP finds with a GGA's potential in every method. It leaves out the frozen core's polarisation at Al and Ga. The calculation is scalar-relativistic, with no spin–orbit coupling, and so has no g shift and no orbital term. It has no vibrations either. Nuclear spins, moments and abundances are from EasySpin's table, after Stone (IAEA INDC(NDS)-0658 and 0650).", "lab_check": "For nuclei other than transition-metal guests' own, the method passed its check against 73 measured couplings of 45 centres: HSE06's median error in a coupling's size was 7%, with 65 within 30%. DD-PBE0's was 7%, r²SCAN's 10% and PBEsol's 19%. HSE06's median error in 16 measured quadrupole couplings' sizes was 8%, and 58 of 71 centres had the point group of their source's model. Signs weren't checked, and many of the measured values were read from abstracts or from others' tables. Another 8 measured centres have no finished calculation.", "known_error": "In tests in HSE06 on a few centres, the largest coupling of the atom with the most spin changed by up to 7% in a cell twice as large (5 centres, in SiC, AlN, Si₃N₄ and HfO₂), by up to 3% with a higher cutoff and finer grids (9 centres), and by under 1% when relaxed further (10). In the first two of those tests, weaker couplings changed by up to 11% and 6%. All of those were at the Γ point. For five more centres in smaller cells of InGaZnO₄, In₂O₃ and ZnO, three of them at a mean-value point, the higher cutoff and finer grids changed none by over 4%. In narrower gaps the spin reaches further, and the errors are larger: for Se⁺ in Si, in PBEsol, 512 sites on a mesh changed the nearest Si's coupling by about 20%, and a weaker one by over a factor of two. Each PAW file was tested on a few small radicals or free ions, against all-electron X2C in PySCF in the same functional, with the coupling's operator by our own code. Each isotope below has VASP's error in a for the worst test with s-like spin, and for the worst with pure p or d spin, whose a comes from polarisation alone, where there was such a test. Those errors are percentages of the all-electron HSE06 value, and a positive one lies on the side away from zero. With p or d spin, much of r²SCAN's and PBEsol's difference from HSE06 in a is this error in the core's treatment, so b and the atoms' spins compare the functionals more fairly. The field gradients weren't tested in that way. Quadrupole couplings of B, Zn, Ga, Ge and In may be somewhat off. Searching 61 defects again, with three times the random moves, found a lower state at 7 of their 183 stable charges (4%).", "definitions": "Couplings are for H = S·A·I, with the state's whole spin S, and include the sign of the isotope's magnetic moment. The isotropic part a is the contact term. The axial part b is half of the dipolar principal value of largest size, so an axial tensor has a + 2b along its axis and a − b across it. At g = 2, 28.0 MHz splits a line by 1 mT. Vzz is the electric field gradient's principal value of largest size, and η is |Vxx − Vyy|/|Vzz|. In the methods other than HSE06, b and Vzz are from the principal values whose axes lie nearest to HSE06's. An atom's spin is the net spin, in electrons, of all the space that is nearer to it than to any other atom, so a vacancy's is shared among its neighbours. The parts by angular momentum are those within its PAW sphere, which misses much of a diffuse orbital and can take in some of a neighbour's. Places are in Å from the defect's middle. They and the axes are in the Cartesian frame of the primitive cell below. A small v is a vacancy.", "notes": ["In the search this charge was never the lowest, at any Fermi level in the gap, so it would be seen only out of equilibrium, as after light or irradiation.", "The quadrupole coupling of Al may be somewhat too small, through its PAW file."], "structure_in_HSE06": {"in_words": "One Al lies on a 6-fold site of Ti, with 6 O at 1.86 to 1.96 Å. One Ga lies on a 6-fold site of Ti, with 6 O at 1.94 to 2.06 Å. Those two atoms are 3.01 Å apart.", "atoms_as_element_x_y_z_spin": ["Al 0.00 0.01 -1.51 -0.01", "Ga 0.00 -0.01 1.51 -0.01", "O 0.85 -0.85 -2.93 0.00", "O 0.84 -0.85 -0.04 0.00", "O -0.92 0.92 -2.91 0.00", "O 1.31 1.43 -1.44 0.03", "O 0.87 -0.87 3.01 0.00", "O -1.43 -1.31 -1.45 0.02", "O -0.94 0.94 -0.06 0.89", "O -1.46 -1.34 1.48 0.01", "O 1.34 1.45 1.48 0.01", "O -0.94 0.94 2.98 0.00"]}, "spin_on_all_atoms_by_element": {"HSE06": {"Al": -0.01, "Ga": -0.01, "O": 1.04, "Ti": -0.03}, "DD-PBE0": {"Al": -0.01, "Ga": -0.01, "O": 1.05, "Ti": -0.04}, "r²SCAN": {"Al": -0.01, "Ga": -0.01, "O": 1.06, "Ti": -0.05}, "PBEsol": {"Al": 0.0, "Ga": -0.01, "O": 1.09, "Ti": -0.08}}, "isotopes": {"⁶⁹Ga": {"I": "3/2", "γ/2π_MHz/T": 10.248, "Q_barn": 0.171, "natural_abundance_percent": 60.108, "tests_on_radicals": {"with s-like spin": {"all_electron_a_in_HSE06_MHz": 1783, "VASP's_error_percent": {"HSE06": -1, "r²SCAN": -3, "PBEsol": 0}}, "with pure p spin": {"all_electron_a_in_HSE06_MHz": -310, "VASP's_error_percent": {"HSE06": 22, "r²SCAN": 31, "PBEsol": 5}}, "VASP's_error_in_b_in_HSE06_percent": -2}}, "²⁷Al": {"I": "5/2", "γ/2π_MHz/T": 11.103, "Q_barn": 0.1466, "natural_abundance_percent": 100.0, "tests_on_radicals": {"with s-like spin": {"all_electron_a_in_HSE06_MHz": 640, "VASP's_error_percent": {"HSE06": -1, "r²SCAN": -5, "PBEsol": 0}}, "with pure p spin": {"all_electron_a_in_HSE06_MHz": -118, "VASP's_error_percent": {"HSE06": 4, "r²SCAN": 11, "PBEsol": -4}}, "VASP's_error_in_b_in_HSE06_percent": 0}}, "¹⁷O": {"I": "5/2", "γ/2π_MHz/T": -5.774, "Q_barn": -0.0256, "natural_abundance_percent": 0.038, "tests_on_radicals": {"with s-like spin": {"all_electron_a_in_HSE06_MHz": -275, "VASP's_error_percent": {"HSE06": 3, "r²SCAN": 15, "PBEsol": 6}}, "with pure p spin": {"all_electron_a_in_HSE06_MHz": -58.8, "VASP's_error_percent": {"HSE06": 5, "r²SCAN": 69, "PBEsol": 19}}, "VASP's_error_in_b_in_HSE06_percent": 2}}, "⁴⁷Ti": {"I": "5/2", "γ/2π_MHz/T": -2.404, "Q_barn": 0.302, "natural_abundance_percent": 7.44, "tests_on_radicals": {"with pure d spin": {"all_electron_a_in_HSE06_MHz": 54.8, "VASP's_error_percent": {"HSE06": 21, "r²SCAN": -7}}, "with s-like spin": {"all_electron_a_in_HSE06_MHz": -40.1, "VASP's_error_percent": {"HSE06": -18, "r²SCAN": 28, "PBEsol": -20}}, "VASP's_error_in_b_in_HSE06_percent": 6}}}, "about_the_shells": "No symmetry was imposed on the runs. The approximate point group has those of the crystal's operations that keep the nearby atoms within 0.07 Å (0.2 Å in a flexible network, if its bonds match), and the main spins and their couplings within 15%, in HSE06 or on a mesh if one was run. Spins and tensors are averaged over it, since the supercell and its k-point often have less symmetry than the defect. Where they split like nuclei by more than that, the group found is too low. A shell is the nuclei of one element that lie about as far from the defect's middle and whose principal values match within about 5% of the largest, by symmetry or by chance. Its values are their mean, and its place, neighbours and axis are those of one of them. Only the defect's own atoms, those with the most spin and the most strongly coupled are given, and none that lies nearly as close to the defect's image in the next cell. The values are for one frozen structure, whose spin can be gathered on fewer atoms than ESR finds. A real centre that hops or tunnels between like distortions shows their average, and one on another of the host's sites may differ.", "approximate_point_group": "C1", "shells": [{"nucleus": "⁶⁹Ga", "count": 1, "role": "the defect's own", "place_Å": "0.00 -0.01 1.51", "from_the_nearest_atom_with_the_most_spin_Å": 2.06, "neighbours": "6 O at 1.94 to 2.06 Å", "spin_on_each_atom": {"HSE06": -0.006, "DD-PBE0": -0.006, "r²SCAN": -0.007, "PBEsol": -0.005}, "spin_in_its_sphere_in_HSE06": {"s": -0.003, "p": -0.006}, "isotropic_a_MHz": {"HSE06": -51.3, "DD-PBE0": -52.2, "r²SCAN": -54.5, "PBEsol": -57.1}, "axial_b_MHz": {"HSE06": -0.86, "DD-PBE0": -0.73, "r²SCAN": -0.99, "PBEsol": -0.63}, "principal_values_in_HSE06_MHz": [-53.0, -50.7, -50.3], "axis_of_b_in_HSE06": "-0.63 0.64 -0.45", "quadrupole_coupling_eQVzz/h_MHz": {"HSE06": -9.55, "DD-PBE0": -9.17, "r²SCAN": -8.97, "PBEsol": -8.78}, "η_in_HSE06": 0.82}, {"nucleus": "²⁷Al", "count": 1, "role": "the defect's own", "place_Å": "0.00 0.01 -1.51", "from_the_nearest_atom_with_the_most_spin_Å": 1.96, "neighbours": "6 O at 1.86 to 1.96 Å", "spin_on_each_atom": {"HSE06": -0.006, "DD-PBE0": -0.006, "r²SCAN": -0.007, "PBEsol": -0.004}, "spin_in_its_sphere_in_HSE06": {"s": -0.002, "p": -0.004, "d": -0.001}, "isotropic_a_MHz": {"HSE06": -18.5, "DD-PBE0": -17.9, "r²SCAN": -18.5, "PBEsol": -15.9}, "axial_b_MHz": {"HSE06": 1.05, "DD-PBE0": 0.99, "r²SCAN": 0.84, "PBEsol": 0.62}, "principal_values_in_HSE06_MHz": [-19.7, -19.5, -16.4], "axis_of_b_in_HSE06": "-0.43 0.43 0.79", "quadrupole_coupling_eQVzz/h_MHz": {"HSE06": -3.19, "DD-PBE0": -3.14, "r²SCAN": -3.02, "PBEsol": -3.3}, "η_in_HSE06": 0.65}, {"nucleus": "¹⁷O", "count": 1, "role": "the one with the most spin in HSE06", "place_Å": "-0.94 0.94 -0.06", "neighbours": "1 Al at 1.96 Å, 1 Ga at 2.06 Å and 1 Ti at 2.19 Å", "spin_on_each_atom": {"HSE06": 0.893, "DD-PBE0": 0.823, "r²SCAN": 0.795, "PBEsol": 0.558}, "spin_in_its_sphere_in_HSE06": {"s": 0.013, "p": 0.711}, "isotropic_a_MHz": {"HSE06": -53.9, "DD-PBE0": -42.9, "r²SCAN": -99.1, "PBEsol": -22.8}, "core's_part_of_a_in_HSE06_MHz": 113, "axial_b_MHz": {"HSE06": -132, "DD-PBE0": -123, "r²SCAN": -119, "PBEsol": -81.0}, "principal_values_in_HSE06_MHz": [-318, 79.2, 77.3], "axis_of_b_in_HSE06": "0.71 0.70 0.00", "quadrupole_coupling_eQVzz/h_MHz": {"HSE06": -14.1, "DD-PBE0": -12.7, "r²SCAN": -12.1, "PBEsol": -6.6}, "η_in_HSE06": 0.03}, {"nucleus": "¹⁷O", "count": 2, "place_Å": "1.31 1.43 -1.44", "from_the_nearest_atom_with_the_most_spin_Å": 2.69, "neighbours": "2 Ti at 1.89 to 1.99 Å and 1 Al at 1.94 Å", "spin_on_each_atom": {"HSE06": 0.025, "DD-PBE0": 0.033, "r²SCAN": 0.035, "PBEsol": 0.038}, "spin_in_its_sphere_in_HSE06": {"s": 0.001, "p": 0.023}, "isotropic_a_MHz": {"HSE06": -6.36, "DD-PBE0": -5.46, "r²SCAN": -7.54, "PBEsol": -3.32}, "core's_part_of_a_in_HSE06_MHz": 3.75, "axial_b_MHz": {"HSE06": -4.69, "DD-PBE0": -5.85, "r²SCAN": -6.14, "PBEsol": -6.08}, "principal_values_in_HSE06_MHz": [-15.7, -1.78, -1.57], "axis_of_b_in_HSE06": "0.87 -0.11 -0.47", "quadrupole_coupling_eQVzz/h_MHz": {"HSE06": -1.92, "DD-PBE0": -1.79, "r²SCAN": -1.64, "PBEsol": -1.44}, "η_in_HSE06": 0.98}, {"nucleus": "¹⁷O", "count": 2, "place_Å": "-3.24 1.45 -1.45", "from_the_nearest_atom_with_the_most_spin_Å": 2.73, "neighbours": "3 Ti at 1.94 to 1.98 Å", "spin_on_each_atom": {"HSE06": 0.017, "DD-PBE0": 0.024, "r²SCAN": 0.025, "PBEsol": 0.032}, "spin_in_its_sphere_in_HSE06": {"p": 0.015}, "isotropic_a_MHz": {"HSE06": -2.94, "DD-PBE0": -2.77, "r²SCAN": -4.22, "PBEsol": -2.17}, "core's_part_of_a_in_HSE06_MHz": 2.58, "axial_b_MHz": {"HSE06": -3.3, "DD-PBE0": -4.36, "r²SCAN": -4.59, "PBEsol": -5.32}, "principal_values_in_HSE06_MHz": [-9.53, 0.41, 0.31], "axis_of_b_in_HSE06": "0.79 -0.42 0.44", "quadrupole_coupling_eQVzz/h_MHz": {"HSE06": 1.89, "DD-PBE0": 1.63, "r²SCAN": 1.51, "PBEsol": 1.18}, "η_in_HSE06": 0.66}, {"nucleus": "⁴⁷Ti", "count": 1, "place_Å": "-2.48 2.50 0.02", "from_the_nearest_atom_with_the_most_spin_Å": 2.19, "neighbours": "6 O at 1.82 to 2.19 Å", "spin_on_each_atom": {"HSE06": -0.017, "DD-PBE0": -0.018, "r²SCAN": -0.019, "PBEsol": -0.017}, "spin_in_its_sphere_in_HSE06": {"s": -0.001, "p": -0.002, "d": -0.015}, "isotropic_a_MHz": {"HSE06": 2.43, "DD-PBE0": 2.15, "r²SCAN": 3.2, "PBEsol": 1.68}, "core's_part_of_a_in_HSE06_MHz": -0.79, "axial_b_MHz": {"HSE06": -0.14, "DD-PBE0": -0.15, "r²SCAN": -0.19, "PBEsol": -0.14}, "principal_values_in_HSE06_MHz": [2.7, 2.44, 2.14], "quadrupole_coupling_eQVzz/h_MHz": {"HSE06": -15.9, "DD-PBE0": -14.0, "r²SCAN": -13.8, "PBEsol": -8.35}, "η_in_HSE06": 0.48}, {"nucleus": "⁴⁷Ti", "count": 1, "place_Å": "-2.30 -2.18 -2.93", "from_the_nearest_atom_with_the_most_spin_Å": 4.45, "neighbours": "6 O at 1.89 to 2.00 Å", "spin_on_each_atom": {"HSE06": 0.001, "DD-PBE0": 0.0, "r²SCAN": 0.0, "PBEsol": -0.001}, "isotropic_a_MHz": {"HSE06": -0.53, "DD-PBE0": -0.54, "r²SCAN": -0.6, "PBEsol": -0.23}, "core's_part_of_a_in_HSE06_MHz": 0.01, "axial_b_MHz": {"HSE06": -0.16, "DD-PBE0": -0.18, "r²SCAN": -0.18, "PBEsol": -0.14}, "principal_values_in_HSE06_MHz": [-0.85, -0.38, -0.36], "axis_of_b_in_HSE06": "0.58 0.44 0.68", "quadrupole_coupling_eQVzz/h_MHz": {"HSE06": -20.3, "DD-PBE0": -19.7, "r²SCAN": -19.5, "PBEsol": -18.2}, "η_in_HSE06": 0.34}, {"nucleus": "⁴⁷Ti", "count": 1, "place_Å": "2.26 2.39 -2.91", "from_the_nearest_atom_with_the_most_spin_Å": 4.52, "neighbours": "6 O at 1.88 to 2.01 Å", "spin_on_each_atom": {"HSE06": 0.0, "DD-PBE0": 0.0, "r²SCAN": 0.0, "PBEsol": -0.001}, "isotropic_a_MHz": {"HSE06": -0.29, "DD-PBE0": -0.23, "r²SCAN": -0.23, "PBEsol": 0.01}, "core's_part_of_a_in_HSE06_MHz": 0.0, "axial_b_MHz": {"HSE06": -0.16, "DD-PBE0": -0.18, "r²SCAN": -0.18, "PBEsol": -0.14}, "principal_values_in_HSE06_MHz": [-0.6, -0.14, -0.12], "axis_of_b_in_HSE06": "-0.49 -0.58 0.66", "quadrupole_coupling_eQVzz/h_MHz": {"HSE06": -21.0, "DD-PBE0": -20.3, "r²SCAN": -20.1, "PBEsol": -18.7}, "η_in_HSE06": 0.37}], "agreement_between_methods": {"about": "Each is against HSE06. The overlap is 1 − Σ|s − s′|/Σ(|s| + |s′|) over all atoms, and is 1 where their spins are the same. The counts and the mean are over the shells above that have a principal value of 5 MHz or more in HSE06, and the mean is of the changes' sizes, in the principal value whose axis lies nearest to that of HSE06's largest.", "DD-PBE0": {"overlap_of_the_atoms'_spins": 0.93, "shells_with_the_same_sign_of_a": "5 of 5", "same_strongest_shell": true, "mean_change_in_the_largest_principal_value_percent": 9}, "r²SCAN": {"overlap_of_the_atoms'_spins": 0.89, "shells_with_the_same_sign_of_a": "5 of 5", "same_strongest_shell": true, "mean_change_in_the_largest_principal_value_percent": 16}, "PBEsol": {"overlap_of_the_atoms'_spins": 0.66, "shells_with_the_same_sign_of_a": "5 of 5", "same_strongest_shell": true, "mean_change_in_the_largest_principal_value_percent": 21}}, "host_crystal": {"space_group": "P4_2/mnm", "primitive_cell_Å": ["0.0000 0.0000 2.9532", "4.5962 0.0000 0.0000", "0.0000 4.5962 0.0000"], "supercell_matrix": [[3, 0, 2], [-3, 2, 0], [-3, 0, 2]], "nearest_image_Å": 12.8}, "run_times": ["a rough start in PBEsol or PBEsol+U, an HSE06 relaxation, and the couplings in HSE06 and then in the three other methods, in VASP (144 atoms): 6,116 s on 16 vCPUs (AMD EPYC)."]}